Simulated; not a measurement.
{"kind": "the pinning of a ferroelectric domain wall by a point defect", "material": "Hf₀.₅Zr₀.₅O₂ (ordered, in planes that alternate along c)", "phase": "the polar orthorhombic phase (Pca2₁), with its long axis a, its polar and spacer layers of oxygen stacked along b, and its polar axis c. Its non-polar parent is taken as the cubic fluorite", "condition": "on its own relaxed lattice", "wall": "180° wall on (010), with the tetragonal pattern reversed and the polar layers in register, which is locally Pbca", "domains": "B is A under the operation (a,b,−c) about a cation's site of the cubic fluorite. The tetragonal pattern is the oxygen columns' alternating shift along a.", "route": "As the wall moves, the threefold oxygens pass through the cations' plane, into the next tetrahedron along c. A layer that is half switched shears towards the monoclinic phase, and isn't counted as a form of this wall.", "defect": "a proton bound to O, with a charge of +1", "site": "at (0.25, 0.25, 0.25) of the non-polar parent's cell. The oxygen's site has 4 cation neighbours in A and 4 in B", "method": "Plane-wave PAW DFT at 0 K, with no applied field and no zero-point energy, in our DFT code, whose builds are named with the runs below. The main method is r²SCAN+rVV10, on whose forces the structures were relaxed. The periodic cell has 168 sites and two walls, and is 35 Å long. Its vectors are held at the clean cell's, midway through a step. The defect repeats every 7.3 Å along the wall, one to 53 Å², and every energy is for that area. A uniform background balances its charge, with no correction. Its images make a charged sheet, whose field can attract a wall that is more polarisable than a domain. One wall was put at 4 places, 5.0 Å apart. At each, the defect began on its own site, wherever the switching had carried that, and its diffusion wasn't searched. Deep in a domain the defect lies 10.1 Å or more from either wall. Each time DFT relaxed it, the learned potential PET-MAD then relaxed 11 shaken copies, and DFT tried the lowest other forms that it found, and those from the wall's other places, if any. PET-MAD also relaxed up to 14 starts each time with one nearby oxygen moved by about 1 Å. DFT tried up to three low forms from those, and any like forms from the other places, short of a hop, which lowered none of the structures. A wall's stated distance leaves out any slide or lean of under a fifth of a step. At its lowest place, the host's moves and any empty site count from a clean cell whose wall lies only about there, which can shift them by 0.1 Å or more. A climbing elastic band joins each place to the next. It began on the clean wall's path, and on another too where PET-MAD found a lower one from other orders of the moving rows. The values in r²SCAN, PBEsol, LDA and HSE06 are single points on the main method's structures, stretched to each one's own lattice, which tend to agree better than separate relaxations would. Our DFT code's energies are on a shifted 2×2×1 k-mesh, at a cutoff of 540 eV (510 in HSE06). Its search for lower electronic states was on for each of those points, which were closed shells, without spin.", "numerical_checks": "For 55 cases in AlN, GaN and ZnO, a cell of 1.5 or 2 times the area, with longer columns, changed 54 bindings by 0.012 eV on average (7% of their mean size, and 0.15 eV at most, though some under 0.04 eV rose by half or more), and one by 0.22 eV, or 46% (GaN's N vacancy with a charge of +3, which took another form in the wider cell). But the barrier through the defect, less the clean wall's, fell in 46 of the 47 that have one, on average by about 100% of its mean size, and in nine enough to change its sign. For three defects in PbTiO₃, at 2.25 times the area, those two changes were 27% and 87%. For six at HfO₂'s Pbca wall, at twice the area, they were 7% and 104%, and for a charged vacancy the second changed sign. At another of HfO₂'s (010) walls three bindings fell by 8 to 38%, most for a charged vacancy that had held the wall partway through a step. So barriers, and such bindings, hold only for the cell that is named. Other walls of fluorites, and the niobates, hadn't been compared so. In 16 cases VASP's bindings on the same structures differed by 4% on average. Three times as many shaken copies changed none of 15 defects in AlN, HfO₂ and PbTiO₃ by over 1 meV, but shakes can miss a lower form altogether. Only fluorites can have had such starts, and the method says if they did. ", "lab_check": "No measured wall energy, barrier or binding energy was found for HfO₂ or ZrO₂, so these values are unchecked. Of the first twelve 180° walls calculated in Hf₀.₅Zr₀.₅O₂, the main method's lowest is the one that is locally Pbca, which is the one that has been imaged (PMC8814215). That is a weak test, since earlier calculations agree. A preprint's line scans find more La at two of HfO₂'s walls than in the domains (arXiv:2603.15041), and our mark, set beforehand, was that La paired with a vacancy binds by over 0.05 eV at more than half of the walls. It does so at four of the six that were calculated, one of them by only 0.07 eV, and the other two give no binding, since the vacancy hops. That too is weak, as it tests only a sign, and our rule for telling a hop was settled after those runs.", "doubts": ["Some of these results are doubtful; see the notes after them."], "frame": "The wall lies in the xy plane, with the domain A above it and B below, and a step moves it upwards, so that B grows. From the non-polar parent, A's cations are shifted against its anions towards +x, and B's towards −x, and at a 90° wall both towards +z as well. A row is a line of atoms along x.", "clean_wall's_barrier_eV": {"r²SCAN+rVV10": 0.743, "r²SCAN": 0.774, "PBEsol": 0.729, "LDA": 0.766, "HSE06": 0.849}, "as_the_wall_passes": {"states": ["defect deep in A, after a hop", "wall 5.0 Å below the proton's anion", "top of band 1", "wall 0.0 Å below the proton's anion", "top of band 2", "wall 5.0 Å above the proton's anion", "top of band 3", "wall 10.1 Å above the proton's anion", "defect deep in B"], "energies_eV": {"r²SCAN+rVV10": [0.0, 1.017, 1.748, 0.759, 1.672, 1.423, 2.202, 1.377, 1.014], "r²SCAN": [0.0, 1.031, 1.804, 0.763, 1.606, 1.345, 2.16, 1.295, 1.024], "PBEsol": [0.0, 0.964, 1.668, 0.691, 1.573, 1.321, 2.089, 1.28, 0.966], "LDA": [0.0, 0.97, 1.677, 0.677, 1.649, 1.416, 2.218, 1.379, 0.969], "HSE06": [0.0, 1.038, 1.91, 0.789, 1.6, 1.311, 2.207, 1.26, 1.034]}}, "in_r²SCAN+rVV10": {"clean_wall_energy_mJ_per_m2": -31, "single_domain": {"lattice_Å": {"a": 5.251, "b": 5.039, "c": 5.063}, "change_of_polarisation_as_the_wall_passes_by_Berry_phases_µC_per_cm2": 134.4}, "deep_in_A": {"note": "The defect has left its named site here."}, "deep_in_B": {"a proton bound to O": {"distances_to_the_nearest_counter_ions_Å": [1.01, 1.78], "Bader_charge": 0.59}, "furthest_move_of_a_host_atom": "O, by 0.54 Å"}, "at_the_lowest_of_the_wall's_places": {"a proton bound to O": {"distances_to_the_nearest_counter_ions_Å": [1.03, 1.65], "Bader_charge": 0.6}, "furthest_move_of_a_host_atom": "O, by 0.46 Å"}}, "from_the_last_filled_level_to_the_first_empty_one_on_the_k-mesh_deep_in_A_deep_in_B_and_at_the_lowest_place_eV": {"about": "The charged sheet bends the bands across this cell, which can narrow these by 1 eV or more, and in a squat cell its images can widen them. So they're neither the crystal's gap nor a lone defect's level.", "r²SCAN+rVV10": [4.42, 4.23, 4.18], "HSE06": [5.49, 5.31, 5.25], "with_the_walls_and_no_defect": {"r²SCAN+rVV10": 4.6, "HSE06": 5.72}}, "structure_in_r²SCAN+rVV10": {"about": "The atoms within 3.9 Å of the defect at the lowest of the wall's places, in Å from it.", "atoms": ["H 0.000 0.000 0.000", "O -0.647 -0.530 -0.601", "O 0.881 1.058 0.901", "O 1.714 -0.902 -0.917", "Hf -2.241 0.745 0.089", "Zr 0.381 -2.380 0.067", "O -1.634 -0.157 1.807", "O -0.927 1.795 -1.373", "Zr 0.446 0.402 -2.385", "O 0.944 -1.476 1.787", "Zr 0.288 0.331 2.779", "O 1.631 1.870 -1.346", "Hf 2.884 0.670 0.030", "Zr 0.356 2.981 0.021", "O -1.587 2.482 0.995", "O -1.574 -2.812 1.003", "O -0.297 -1.426 -3.146", "O -3.293 -0.879 -0.916", "Hf -2.171 -1.979 -2.366", "O -0.922 -3.436 -1.348", "O 3.473 -0.182 1.761"]}, "notes_on_the_results": {"doubts": ["In 1 of the 9 states, which are marked below, the proton has left the named anion. Their energies include that hop, so no binding, barrier or difference between the domains is given that would rest on them.", "Deep in B the search also found a form that is 0.98 eV lower in r²SCAN+rVV10. It isn't counted, since an atom had hopped or too much of the host had moved, so the form that is counted is only metastable.", "Beside the wall the search also found a form that is 0.73 eV under the lowest place in r²SCAN+rVV10. It isn't counted, since an atom had hopped or too much of the host had moved.", "Band 2 has more humps than its images resolve, so a lower form or path may have been missed.", "Band 2 passes a form that lies at least 739 meV below both its ends (45% of its height), which the values leave out.", "Band 2 has a well on its way. Between its images the highest climbs, upwards and downwards, are 1.65 and 1.27 eV in r²SCAN+rVV10, while the other values count only its top and its ends."]}, "run_times": ["r²SCAN+rVV10 relaxation of the unit cell in our DFT code, with starts or steps proposed by the learned potential PET-MAD, and its Berry phases (12 atoms): 55 s on 8 vCPUs (AMD EPYC).", "r²SCAN+rVV10 relaxations and elastic bands of a clean wall in our DFT code, with starts or steps proposed by the learned potential PET-MAD (84 atoms): 2,424 s on 8 vCPUs (AMD EPYC).", "r²SCAN+rVV10 single points in our DFT code, with a search for lower electronic states (84 atoms): 437 s on 8 vCPUs (AMD EPYC).", "r²SCAN+rVV10 relaxations and elastic bands of the clean wall in the defect's cell, in our DFT code, with starts or steps proposed by the learned potential PET-MAD (168 atoms): 2,375 s on 16 vCPUs (AMD EPYC).", "r²SCAN+rVV10 relaxations of the defect with the wall at one place, in our DFT code, with starts or steps proposed by the learned potential PET-MAD, 6 runs (169 atoms): 310 to 1,075 s each on 16 vCPUs (AMD EPYC).", "r²SCAN+rVV10 relaxations in our DFT code, where the defect's forms at the wall's places differed, from each other's (169 atoms): 1,533 s on 16 vCPUs (AMD EPYC).", "a search by the learned potential PET-MAD for forms of the defect with one anion moved far, and r²SCAN+rVV10 relaxations in our DFT code of any low ones, 6 runs (169 atoms): 154 to 525 s each on 16 vCPUs (AMD EPYC, Intel Xeon).", "r²SCAN+rVV10 elastic bands of one step of the wall, in our DFT code, with starts or steps proposed by the learned potential PET-MAD, 3 runs (169 atoms): 1,448 to 3,913 s each on 16 vCPUs (AMD EPYC, Intel Xeon).", "r²SCAN+rVV10 single points in our DFT code, with a search for lower electronic states, 2 runs (168 to 169 atoms): 890 to 1,501 s each on 16 vCPUs (AMD EPYC).", "r²SCAN relaxation of the unit cell in our DFT code, with starts or steps proposed by the learned potential PET-MAD, and its Berry phases (12 atoms): 61 s on 8 vCPUs (AMD EPYC).", "r²SCAN single points in our DFT code, with a search for lower electronic states, 2 runs (168 to 169 atoms): 510 to 1,389 s each on 16 vCPUs (AMD EPYC).", "PBEsol relaxation of the unit cell in our DFT code, with starts or steps proposed by the learned potential PET-MAD, and its Berry phases (12 atoms): 62 s on 8 vCPUs (AMD EPYC).", "PBEsol single points in our DFT code, with a search for lower electronic states, 2 runs (168 to 169 atoms): 117 to 405 s each on 16 vCPUs (AMD EPYC).", "LDA relaxation of the unit cell in our DFT code, with starts or steps proposed by the learned potential PET-MAD, and its Berry phases (12 atoms): 55 s on 8 vCPUs (AMD EPYC).", "LDA single points in our DFT code, with a search for lower electronic states, 2 runs (168 to 169 atoms): 130 to 331 s each on 16 vCPUs (AMD EPYC).", "HSE06 relaxation of the unit cell in our DFT code, with starts or steps proposed by the learned potential PET-MAD (12 atoms): 60 s on 8 vCPUs (AMD EPYC).", "HSE06 single points in our DFT code, with a search for lower electronic states, 2 runs (168 to 169 atoms): 93 to 177 s each on one H200."]}